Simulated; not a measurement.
{"series": "Zr on Si's site in different crystals, at a charge of 0, as a scatterer of heat", "what_changes": "the host, in order of its own conductivity", "about": "These values are gathered from the members' own records, and the series may have further members that aren't given here. A pair of members is compared in the methods that have both. The methods disagree on it if two put it in opposite orders, each by more than any stated margin, and it's otherwise too close to tell if one is within that margin. Signs are counted likewise. A percentage is null where the mean size is within the margin. Agreement between methods doesn't show that they're right.", "quantities": [{"quantity": "the thermal resistivity that 1e20 defects per cm³ add at 300 K, in m K/kW", "methods_and_checks": ["Each value is from VASP's force constants in that method, our T-matrix for one defect, and phono3py's Boltzmann equation, with our own sum over the three lowest branches. HSE06 and PBEsol take part of their force constants from r²SCAN, so the three aren't independent. Scattering by free carriers is left out, and for dopants that give them the measured added resistivity is typically four times r²SCAN's. For other impurities r²SCAN's is typically off by a factor of 1.6, either way. Both missed our pass mark of 1.5. Defects nearly always lower the conductivity, so the tally of signs says little here."], "members": [{"member": "ordered SiGe", "note": "In r²SCAN the guest has moved 0.9 Å off the site of the Si that it replaces, so it isn't a plain substitution.", "r²SCAN": 19.1, "HSE06": 18.2, "PBEsol": 20.1}, {"member": "Si", "note": "In r²SCAN the guest has moved 0.9 Å off the site of the Si that it replaces, so it isn't a plain substitution.", "r²SCAN": 11.1, "HSE06": 10.8, "PBEsol": 12.5}, {"member": "β-Si3N4", "note": "Our conductivity of pure β-Si3N4 is 1.5 to 2 times the measured one.", "r²SCAN": 9.0, "HSE06": 9.01, "PBEsol": 10.3}, {"member": "4H-SiC", "note": "It's at 2a (0, 0, 0).", "r²SCAN": 4.0, "HSE06": 3.99, "PBEsol": 4.33}, {"member": "3C-SiC", "r²SCAN": 3.27, "HSE06": 3.26, "PBEsol": 3.56}], "agreement": {"all methods": {"on_each_member's_sign": {"agree": 5, "disagree": 0}, "on_each_pair's_order": {"agree": 10, "disagree": 0}}, "HSE06 against r²SCAN": {"on_each_member's_sign": {"agree": 5, "disagree": 0}, "on_each_pair's_order": {"agree": 10, "disagree": 0}, "mean_difference": -0.242, "mean_absolute_difference_as_percent_of_the_mean_size": 2.6, "mean_absolute_difference_in_changes_between_members_as_percent_of_their_mean_size": 5.4}, "PBEsol against r²SCAN": {"on_each_member's_sign": {"agree": 5, "disagree": 0}, "on_each_pair's_order": {"agree": 10, "disagree": 0}, "mean_difference": 0.864, "mean_absolute_difference_as_percent_of_the_mean_size": 9.3, "mean_absolute_difference_in_changes_between_members_as_percent_of_their_mean_size": 8.2}}}, {"quantity": "the fall in the conductivity, as a mean over directions, at 300 K with 1e20 defects per cm³, in per cent", "methods_and_checks": ["Each value is from VASP's force constants in that method, our T-matrix for one defect, and phono3py's Boltzmann equation, with our own sum over the three lowest branches. HSE06 and PBEsol take part of their force constants from r²SCAN, so the three aren't independent. Scattering by free carriers is left out, and for dopants that give them the measured added resistivity is typically four times r²SCAN's. For other impurities r²SCAN's is typically off by a factor of 1.6, either way. Both missed our pass mark of 1.5. Defects nearly always lower the conductivity, so the tally of signs says little here."], "members": [{"member": "ordered SiGe", "note": "In r²SCAN the guest has moved 0.9 Å off the site of the Si that it replaces, so it isn't a plain substitution.", "r²SCAN": 71.0, "HSE06": 70.8, "PBEsol": 68.3}, {"member": "Si", "note": "In r²SCAN the guest has moved 0.9 Å off the site of the Si that it replaces, so it isn't a plain substitution.", "r²SCAN": 63.7, "HSE06": 64.4, "PBEsol": 61.4}, {"member": "β-Si3N4", "note": "Our conductivity of pure β-Si3N4 is 1.5 to 2 times the measured one.", "r²SCAN": 65.2, "HSE06": 65.1, "PBEsol": 63.0}, {"member": "4H-SiC", "note": "It's at 2a (0, 0, 0).", "r²SCAN": 62.2, "HSE06": 64.4, "PBEsol": 64.2}, {"member": "3C-SiC", "r²SCAN": 60.9, "HSE06": 62.8, "PBEsol": 62.2}], "agreement": {"margin": 1.0, "all methods": {"on_each_member's_sign": {"agree": 5, "disagree": 0}, "on_each_pair's_order": {"agree": 5, "disagree": 2, "too_close_to_tell": 3}}, "HSE06 against r²SCAN": {"on_each_member's_sign": {"agree": 5, "disagree": 0}, "on_each_pair's_order": {"agree": 7, "disagree": 0, "too_close_to_tell": 3}, "mean_difference": 0.9, "mean_absolute_difference_as_percent_of_the_mean_size": 1.6, "mean_absolute_difference_in_changes_between_members_as_percent_of_their_mean_size": 29.3}, "PBEsol against r²SCAN": {"on_each_member's_sign": {"agree": 5, "disagree": 0}, "on_each_pair's_order": {"agree": 6, "disagree": 2, "too_close_to_tell": 2}, "mean_difference": -0.78, "mean_absolute_difference_as_percent_of_the_mean_size": 3.3, "mean_absolute_difference_in_changes_between_members_as_percent_of_their_mean_size": 56.0}}}, {"quantity": "the guest's mean stiffness against being moved alone, as a change in per cent from that of the atom that it replaces", "methods_and_checks": ["Each value is from VASP's force constants in that method, our T-matrix for one defect, and phono3py's Boltzmann equation, with our own sum over the three lowest branches. HSE06 and PBEsol take part of their force constants from r²SCAN, so the three aren't independent. Scattering by free carriers is left out, and for dopants that give them the measured added resistivity is typically four times r²SCAN's. For other impurities r²SCAN's is typically off by a factor of 1.6, either way. Both missed our pass mark of 1.5."], "members": [{"member": "ordered SiGe", "note": "In r²SCAN the guest has moved 0.9 Å off the site of the Si that it replaces, so it isn't a plain substitution.", "r²SCAN": -5.0, "HSE06": -7.0, "PBEsol": -8.0}, {"member": "Si", "note": "In r²SCAN the guest has moved 0.9 Å off the site of the Si that it replaces, so it isn't a plain substitution.", "r²SCAN": -10.0, "HSE06": -11.0, "PBEsol": -13.0}, {"member": "β-Si3N4", "note": "Our conductivity of pure β-Si3N4 is 1.5 to 2 times the measured one.", "r²SCAN": -10.0, "HSE06": -10.0, "PBEsol": -9.0}, {"member": "4H-SiC", "note": "It's at 2a (0, 0, 0).", "r²SCAN": -2.0, "HSE06": -4.0, "PBEsol": -3.0}, {"member": "3C-SiC", "r²SCAN": -1.0, "HSE06": -2.0, "PBEsol": 0.0}], "agreement": {"margin": 2.0, "all methods": {"on_each_member's_sign": {"agree": 3, "disagree": 0, "too_close_to_tell": 2}, "on_each_pair's_order": {"agree": 7, "disagree": 0, "too_close_to_tell": 3}}, "HSE06 against r²SCAN": {"on_each_member's_sign": {"agree": 3, "disagree": 0, "too_close_to_tell": 2}, "on_each_pair's_order": {"agree": 8, "disagree": 0, "too_close_to_tell": 2}, "mean_difference": -1.2, "mean_absolute_difference_as_percent_of_the_mean_size": 21.4, "mean_absolute_difference_in_changes_between_members_as_percent_of_their_mean_size": 19.2}, "PBEsol against r²SCAN": {"on_each_member's_sign": {"agree": 3, "disagree": 0, "too_close_to_tell": 2}, "on_each_pair's_order": {"agree": 7, "disagree": 0, "too_close_to_tell": 3}, "mean_difference": -1.0, "mean_absolute_difference_as_percent_of_the_mean_size": 32.1, "mean_absolute_difference_in_changes_between_members_as_percent_of_their_mean_size": 46.2}}}]}